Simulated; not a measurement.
{"formula": "HfZr3", "space_group": "Imm2", "property": "orbital make-up of the electronic states", "method": {"name": "r²SCAN, with Löwdin's projections of the states", "program": "our DFT code", "known_error": "In our tests on 61 crystals, our DFT code and VASP agreed within 0.05 eV on a centre and 1 point on a share nine times in ten, but another choice of orbitals often changes a share by 10 to 60% of itself, and typically moves a centre by 0.1 eV, or by 0.3 for an early metal's d and 0.7 for a metal's p."}, "notes": ["Our DFT code projects the states on free atoms' orbitals, made orthogonal by Löwdin's method, and our own script averages over energy, so counts and shares are approximate.", "A shell's centre is the mean energy of the middle 80% of its filled states, over all its element's atoms, and its marks are the means around their 10% and 90% points. Its count includes its share of the bonds, so a formally empty shell has one too.", "Energies are from the Fermi level, and states are counted down to −17 eV. A shell may have gaps between its marks, so its centre is a mean and needn't be a level. Weight in a distant band can pull a mark far out, and the centre too.", "Densities of states are of both spins, and are converged to about 5%, except beside narrow peaks and in dips. Those at the Fermi level are averaged over about 0.1 eV, so beside a steep edge they take in its tail.", "The rest of the states lies in shells that aren't named, such as most elements' outer s, or in no orbital, as between the atoms. Most metals' empty p shells aren't projected on, so their neighbours' counts and shares take in part of that weight.", "These states are calculated without spin–orbit coupling, which would split Hf 5d."], "values": {"filled_shells": {"Hf 5d": {"electrons_per_atom": 3.0, "centre_eV": -1.61, "lower_mark_eV": -2.9, "upper_mark_eV": -0.5}, "Zr 4d": {"electrons_per_atom": 3.1, "centre_eV": -1.61, "lower_mark_eV": -3.0, "upper_mark_eV": -0.5}}, "states_at_the_fermi_level_per_eV_per_atom": 0.73, "mean_states_per_eV_per_atom_in_ranges_from_the_fermi_level": {"−1.5 to 0 eV": 1.11, "−0.3 to 0 eV": 0.64, "0 to 0.3 eV": 1.21, "0 to 1.5 eV": 1.57}, "shares_at_the_fermi_level_percent": {"Zr 4d": 69, "Hf 5d": 20, "the rest": 11}, "states_at_the_fermi_level_per_eV_per_atom_of_its_element": {"Hf 5d": 0.57, "Zr 4d": 0.67}}, "structure": {"cell": {"a": 3.233, "b": 10.249, "c": 5.605}, "sites": [["Hf", "2a", 0, 0, 0], ["Zr", "2b", 0, 0.5, 0.0023], ["Zr", "4d", 0, 0.2513, 0.6684]], "relaxed_in": "r²SCAN", "starting_structure": "a calculated one from the Alexandria database"}, "ground_state": {"method": "r²SCAN", "program": "our DFT code", "energy_above_hull_meV_per_atom": 35, "magnetic_order": "none"}, "notes_on_the_results": {"notes": ["Within 1.5 eV of the Fermi level the density of states, per eV and atom and averaged over about 0.1 eV, is highest (1.77) at the upper end of that range. Within 1.5 eV of the Fermi level it is lowest (0.54) at −0.40 eV."]}, "run_times": {"this_property": ["Our DFT code, r²SCAN single point with density of states (4 atoms, 12×12×12 k-mesh, 21×21×21 k-mesh for the density of states): 68 s on 16 vCPUs (Intel Xeon)."]}}